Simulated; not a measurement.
{"formula": "Ca2Pd3Ge2", "space_group": "C2/m", "property": "optical response and colour of a metal", "method": {"name": "r²SCAN", "program": "dft", "known_error": "In our tests on 21 metals, its reflectance near 633 nm missed the measured one by 4 percentage points in the median, but by 19 to 28 in copper, TiN and AuAl₂, and in an earlier test by 38 in VN."}, "notes": ["The spectrum is that of independent particles, without local fields or spin–orbit coupling. The free electrons' damping isn't calculated, but taken as 0.1 eV. The transitions between bands are smeared by 0.1 eV, and their lifetimes, which would smooth peaks and dips, are left out.", "A reflectance is a flat surface's at normal incidence, and the colour is that of its mirror reflection in daylight. They and ε are means over polarisations. The film is free-standing and has that mean ε, and the sunlight is AM1.5G. The sphere is far smaller than the wavelength, and a value for a range is a mean over photon energy.", "The lowest plasmon is taken as the first energy at which ε₁ rises through zero with an ε₂ under 2, or under 5 if that zero is sharp. The strongest peak of energy loss can lie far higher. Over 8 eV ε₁ often grazes zero, so the plasmon can be many eV wide, and another zero could have counted. Its energy hasn't been tested against measurement."], "values": {"unscreened_plasma_energy_of_free_electrons_eV": 3.47, "least_unscreened_plasma_energy_over_polarisations_eV": 1.25, "polarisation_of_plasmon_and_onset": "in the direction in which the crystal conducts best", "lowest_plasmon_eV": 12.99, "interband_onset_eV": null, "reflectance_percent": {"450 nm": 42, "550 nm": 47, "633 nm": 54, "650 nm": 55}, "permittivity_at_633_nm": {"ε1": -3.8, "ε2": 13}, "interband_ε2": {"0.5 eV": 30, "0.75 eV": 49, "1 eV": 36, "1.25 eV": 31, "1.5 eV": 21, "2 eV": 12, "3 eV": 9.9, "5 eV": 5.5}, "plasmonic_quality_−ε1/ε2_at_633_nm": 0.3, "colour_CIELAB": {"L*": 75, "a*": 3, "b*": 6, "C*": 7}, "sunlight_absorbed_by_an_opaque_piece_percent": 44, "daylight_through_a_10_nm_film_percent": 38, "width_of_hyperbolic_range_eV": 0.27, "absorption_of_a_small_sphere_in_water_um2_per_um3": {"400 to 700 nm": 22, "700 to 1350 nm": 5.7}, "mean_interband_ε2_from_800_to_2500_nm": 35}, "structure": {"cell": {"a": 10.741, "b": 3.922, "c": 7.097, "beta": 113.45}, "sites": [["Ca", "4i", 0.3745, 0, 0.2345], ["Pd", "2a", 0, 0, 0], ["Pd", "4i", 0.1399, 0, 0.4287], ["Ge", "4i", 0.3465, 0, 0.7775]], "relaxed_in": "r²SCAN", "starting_structure": "a calculated one from the Alexandria database"}, "ground_state": {"method": "r²SCAN", "program": "dft", "energy_above_hull_meV_per_atom": 63, "magnetic_order": "none"}, "notes_on_the_results": {"notes": ["The free electrons' plasma energy is 3.47 eV (5.2 along b, 2.8 at 35° from c and 1.3 at 12° from a). The plasmon is given for light polarised in the direction in which the crystal conducts best. That polarisation's ε₁ first rises through zero at 6.43 eV, but with an ε₂ of 3.4 that is too damped to count as a plasmon. With such a loss a zero counts only if its width is under a fifth of its energy, and this one's width is 4.57 eV. The lowest zero that is sharp, or has little loss, is the plasmon at 12.99 eV.", "Up to 8 eV, the mean ε₂ of the transitions between bands has a local peak of 50 at 0.8 eV. For light polarised in the direction in which the crystal conducts best, the ε₂ of the transitions between bands is already over 1 at 0.3 eV, the lowest energy that is looked at, so no onset is given. A clear window, in which it stays under 1 just above the plasmon, is looked for only where the plasmon lies under 5 eV.", "At 633 nm, by axis, ε is −9.6 + 14i along b, −2.7 + 9.6i at 7° from a and 0.76 + 15i nearly perpendicular to the ab plane. Depending on the polarisation, the reflectance runs from 48 to 65%, a contrast of 17 points.", "The absorption of a small sphere of it in water has no strong, clear peak between 0.5 and 5 eV, but rises to 76 μm² per μm³ by 5 eV. The sphere's plasmon needs ε₁ near −3.5 and a small ε₂.", "From 0.3 eV, the lowest energy that is looked at, to 0.57 eV the crystal is hyperbolic: ε₁ is negative for one polarisation and positive for another, and in both larger in size than ε₂. The loss matters least at 0.34 eV, where ε is −180 + 100i along b and 37 + 20i along a. Its upper end is set by the negative ε₁, and just beyond it ε is −41 + 43i along b."]}, "run_times": {"this_property": ["r²SCAN single point with independent-particle optics (7 atoms, 450 k-points, 117 bands, k·p interpolation between the k-points): 2.9 min on 4 vCPUs (AMD EPYC)."]}}